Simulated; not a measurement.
{"material": "amorphous Si₄₂Al₂₃Zr₂₃Sr₁₂ oxynitride with 44% N", "nominal_atomic_percent": {"Al": 9.4, "N": 26.02, "O": 33.11, "Si": 17.17, "Sr": 4.9, "Zr": 9.4}, "how_its_cells_were_made": "The learned potential PET-MAD-S 1.6 cooled 6 melts of about 101 atoms (starting temperature 3900 to 4200 K) at 86 to 91 K/ps, with its pressure corrected to DFT's, to 45% of their starting temperature, and then to 300 K in a few ps. VASP, in r²SCAN+rVV10 without spin, then relaxed each glass's atoms and volume at 0 K. Springs kept the hot anions from pairing. So fast a quench leaves more disorder than a real glass has, and the composition may really crystallise or unmix.", "cells": 6, "density": {"method": "The volume that VASP's r²SCAN+rVV10 gave after the learned potential's quench.", "known_error": "It was 4% from the measured density (root mean square) in 45 oxide glasses and dense films.", "g_per_cm3": 3.76}, "thermal_conductivity": {"method": "Calculated by the harmonic theory of Allen and Feldman, in r²SCAN+rVV10 without spin, by our plane-wave PAW DFT code. That relaxed each cell's atoms again at its volume, to 0.003 eV/Å, and found its force constants by perturbation theory, at 500 eV and Γ. They were interpolated to 4×4×4 wavevectors, with the long-ranged forces of the Born charges. A mode's diffusivity sums its couplings to the others by the heat flux, and we gave that sum's delta function a Gaussian's standard deviation of 1.4 to 1.5 meV, which is four spacings of the lower half of the modes. The modes have Bose–Einstein statistics, and the structure is frozen at every temperature. Anharmonicity, the long free paths of sound waves, any electrons' heat and a film's interfaces are left out.", "known_error": "It usually reads low, and it failed its check on films. For about 55 bulk oxide glasses at room temperature, it gave a median 0.8 of the measured value, and 0.65 to 1.1 for eight in ten. About a quarter of those were measured as diffusivities, which we multiplied by our own heat capacities. For 19 oxide and nitride films the median was 0.8 too, but that range was 0.5 to 1.6, and it predicted the changes between one laboratory's films no better than assuming none. In–Zn and In–Ga–Zn oxides read 0.45 to 0.75, and no oxide of Hf or Zr could be checked. Other temperatures are nearly unchecked, and the cold values can be much lower still, as Si₃N₄'s was at 100 K.", "numerical_tests": "In tests on three to fourteen oxide cells each, other k-points, a higher cutoff or HSE06 moved the value at 300 K by under 2%. Twice the atoms moved Al₂O₃'s by 2%, and SiO₂'s by −1 ± 8%. VASP's force constants, with our own sum, agreed within 3% in two cells.", "cautions": ["Some of these results are doubtful; see the notes after them."], "at_300_k_w_per_m_k": 0.853, "its_standard_error_over_the_cells": 0.009, "by_cell_at_300_k_w_per_m_k": {"1": 0.84, "2": 0.823, "3": 0.875, "4": 0.85, "5": 0.855, "6": 0.878}, "thermal_diffusivity_at_300_k_mm2_per_s": 0.406, "by_temperature_w_per_m_k": {"100 K": 0.394, "150 K": 0.565, "200 K": 0.691, "250 K": 0.784, "300 K": 0.853, "400 K": 0.946, "500 K": 1.0, "600 K": 1.04}, "notes_on_the_results": {"cautions": ["In cell 2, some interpolated modes away from Γ are imaginary, and are left out."]}}, "minimum_thermal_conductivity": {"method": "Cahill and Pohl's formula, for comparison, with the speeds of sound from Voigt's averages of VASP's r²SCAN+rVV10 elastic constants. For those a learned potential proposed how the ions follow a strain.", "known_error": "For about 75 oxides and nitrides, the value at 300 K was a median 1.0 times the measured one, and 0.7 to 1.6 for eight in ten. Such cells' Young's moduli average about a fifth under the measured ones, so the speeds are probably a tenth low.", "longitudinal_and_transverse_speeds_km_per_s": [6.55, 3.56], "at_300_k_w_per_m_k": 1.2, "at_high_temperature_w_per_m_k": 1.4}, "thermodynamics": {"method": "Our harmonic sums over the same r²SCAN+rVV10 modes of our DFT code, at constant volume.", "known_error": "They weren't checked against measurements. They leave out anharmonicity, expansion, the glass transition and the configurational entropy.", "heat_capacity_j_per_g_k": {"100 K": 0.197, "150 K": 0.313, "200 K": 0.412, "250 K": 0.493, "300 K": 0.558, "400 K": 0.651, "500 K": 0.71, "600 K": 0.748}, "vibrational_entropy_at_300_k_j_per_k_and_mole_of_atoms": 15.3, "zero_point_energy_mev_per_atom": 89.5}, "vibrations": {"method": "Our sums over the same harmonic r²SCAN+rVV10 modes and Allen–Feldman diffusivities of our DFT code, with the cells pooled. A participation ratio is 1 where all atoms share a mode's energy equally.", "known_error": "They weren't checked against measurements. In four cells of various glasses, VASP's wavenumbers agreed within about 5 cm⁻¹ (root mean square). So small a cell describes the lowest band poorly, and overstates a localised mode's participation ratio.", "columns": ["per cent of the modes", "their mean diffusivity in mm²/s", "per cent of the conductivity at 300 K", "their mean participation ratio at Γ", "per cent of the infrared intensity at Γ, by the Born charges of every cell"], "by_wavenumber_per_cm": {"0 to 100": [5.6, 0.727, 15.3, 0.13, 0.7], "100 to 200": [13.5, 0.528, 25.7, 0.3, 2.5], "200 to 300": [13.9, 0.44, 20.5, 0.43, 5.3], "300 to 400": [12.9, 0.385, 15.0, 0.43, 6.8], "400 to 500": [11.5, 0.325, 9.8, 0.4, 9.6], "500 to 600": [9.8, 0.266, 5.7, 0.34, 12.0], "600 to 700": [7.9, 0.221, 3.1, 0.27, 11.9], "700 to 800": [7.0, 0.186, 1.8, 0.22, 15.0], "800 to 900": [7.1, 0.191, 1.5, 0.18, 15.3], "900 to 1000": [6.0, 0.211, 1.1, 0.14, 12.9], "1000 to 1100": [4.0, 0.198, 0.5, 0.09, 6.3], "1100 to 1200": [0.9, 0.091, 0.0, 0.03, 1.8]}}, "dielectric_response": {"method": "Perturbation theory in r²SCAN+rVV10 by our DFT code, on a shifted 2×2×2 mesh, with the ions' part from the harmonic modes at Γ. One soft mode can dominate that part in a cell, so these are medians over every cell.", "known_error": "These weren't themselves checked against measurements. In 356 oxide cells both constants were a median 2% above those of a method in VASP, whose static constant erred by about 25% against measured oxides. That one was 1.6 to 1.8 times too high for five of nine films with much La or Zr, and only 0.4 to 0.6 of the four highest measured constants, those of Nb₂O₅, SrTa₂O₆, LaLuO₃ and a bismuth borate.", "electronic_dielectric_constant": 3.82, "static_dielectric_constant": 11.8, "mean_born_charges_e": {"Al": 2.76, "N": -2.49, "O": -2.12, "Si": 3.18, "Sr": 2.6, "Zr": 4.39}}, "run_times": ["r²SCAN+rVV10 relaxation, perturbation theory with a field and Allen–Feldman sums in our DFT code, 6 runs (98 to 103 atoms): 388 to 579 s each on 16 vCPUs (AMD EPYC, Intel Xeon)."]}